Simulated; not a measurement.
{"formula": "CsKPo", "space_group": "Pnma", "property": "electric field gradients and quadrupole couplings", "method": {"name": "r²SCAN+rVV10", "program": "dft", "known_error": "In our tests on 74 crystals, 83 quadrupole couplings of various elements lay typically 10% from the measured ones, and within 25% four times in five, though small ones can be far off."}, "notes": ["The gradients are for atoms at rest. Vzz is the tensor's principal value of largest size. A coupling is the size of eQVzz/h, for the isotope's tabulated quadrupole moment Q (Stone, IAEA, INDC(NDS)-0833, 2021).", "Spin–orbit coupling is left out, which can move the gradients at and beside Po. In our tests it moved some heavy elements' by next to nothing, and Bi's in Bi₂Se₃ by over half.", "We haven't compared a gradient at Po with measurement, so the known error doesn't cover it.", "The remaining notes are on the crystal's structure and ground state.", "Nearly all the compounds of Po from which the hull is built are copies of like elements' compounds, so a missing competing phase is likelier than usual.", "Without spin–orbit coupling, the gap in r²SCAN+rVV10 of a compound of Pb, Bi or Po can be far wider than the real one, as it is in PbTe and Bi₂Te₃.", "With spin–orbit coupling a gap in r²SCAN+rVV10 is usually too narrow, so it needn't be nearer the real one than the gap without."], "structure": {"cell": {"a": 9.411, "b": 5.809, "c": 10.432}, "sites": [["Cs", "4c", 0.0112, 0.25, 0.1932], ["K", "4c", 0.1524, 0.25, 0.5787], ["Po", "4c", 0.273, 0.25, 0.8996]], "relaxed_in": "r²SCAN+rVV10", "starting_structure": "a guess, made by putting other elements into another crystal's structure, with its cell estimated from like compounds, by learned potentials and a fit to DFT's volumes"}, "values": {"sites": {"Cs": {"Vzz_1e21_V_per_m2": 3.32, "asymmetry": 0.18, "isotope": "133Cs", "quadrupole_coupling_size_MHz": 0.275, "highest_NQR_line_MHz": 0.059}, "K": {"Vzz_1e21_V_per_m2": 0.5, "asymmetry": 0.45, "Vzz_axis": "towards a neighbouring Po", "isotope": "39K", "quadrupole_coupling_size_MHz": 0.728, "highest_NQR_line_MHz": 0.376}, "Po": {"Vzz_1e21_V_per_m2": 3.02, "asymmetry": 0.0}}}, "ground_state": {"method": "r²SCAN+rVV10", "program": "dft", "energy_above_hull_meV_per_atom": 0, "magnetic_order": "none"}, "run_times": {"this_property": ["r²SCAN+rVV10 single point with electric field gradients (12 atoms, 72 k-points): 37 s on 4 vCPUs (Intel Xeon)."]}}